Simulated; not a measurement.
{"formula": "Ag3SbO4", "space_group": "P4_122", "property": "Mössbauer parameters", "of": {"nucleus": "121Sb"}, "method": {"name": "r²SCAN", "program": "dft", "known_error": "In our tests its isomer shifts missed 16 measured ones by 0.5 mm/s on average, and its quadrupole couplings missed 83 measured ones of various elements, three of them Sb's, by 10% in the median."}, "notes": ["The parameters are for atoms at rest. The coupling is eQVzz, for a tabulated quadrupole moment Q of −543 mb (Stone, IAEA, INDC(NDS)-0833, 2021).", "The isomer shift is against InSb, from the density at the nucleus by a straight line that is fitted to measured shifts. In our tests that line put InSb itself at +0.47 mm/s, and not at zero. How well it ranks similar crystals hasn't been tested.", "Spin–orbit coupling is left out, which can move the gradients at and beside Sb. In our tests it moved some heavy elements' by next to nothing, and Bi's in Bi₂Se₃ by over half.", "The remaining notes are on the crystal's structure and ground state.", "r²SCAN puts Cu's and Ag's filled d levels too high, so such a compound's gap is typically 0.8 to 1.5 eV too narrow, and can close."], "values": {"sites": {"Sb": {"isomer_shift_mm_per_s": 7.17, "quadrupole_coupling_mm_per_s": -1.95, "Vzz_1e21_V_per_m2": 4.44, "asymmetry": 0.08, "Vzz_axis": "at 79° to its shortest bond (to O)"}}}, "structure": {"cell": {"a": 7.147, "c": 8.737}, "sites": [["Ag", "4a", 0, 0.1809, 0], ["Ag", "4a", 0, 0.738, 0], ["Ag", "4b", 0.5, 0.7991, 0], ["Sb", "4b", 0.5, 0.279, 0], ["O", "8d", 0.0864, 0.3047, 0.7337], ["O", "8d", 0.3042, 0.4842, 0.9799]], "relaxed_in": "r²SCAN", "starting_structure": "a calculated one from the Materials Project"}, "ground_state": {"method": "r²SCAN", "program": "dft", "energy_above_hull_meV_per_atom": 6, "magnetic_order": "none"}, "notes_on_the_results": {"notes": ["By Löwdin's projections, Sb's valence shell holds 1.03 s and 1.81 p electrons, of which the p orbital along the axis of Vzz holds 0.60 electrons, and the two across it 0.60 each on average. These counts move charge from anions to cations, so they compare only between sites with like neighbours, and to about 0.03 electron. So small an imbalance says little about the gradient. In a few test crystals an s electron was worth about −19 mm/s of shift, and a p electron +1."]}, "run_times": {"this_property": ["r²SCAN single point with electric field gradients (32 atoms, 96 k-points): 67 s on 4 vCPUs (Intel Xeon).", "r²SCAN single point (32 atoms, 96 k-points): 97 s on 4 vCPUs (Intel Xeon).", "Together these used 11 vCPU-minutes."]}}